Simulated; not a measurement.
{"formula": "FeTaSe3", "space_group": "P2_1/m", "property": "magnetic moments under pressure", "method": {"name": "r²SCAN+rVV10, from cells of slightly less and more volume with the shape and atoms relaxed, at 0 K", "program": "dft", "known_error": "In our tests of r²SCAN on three strongly magnetic metals, the net moment's fall with pressure was within 12% of the measured one in two of them, but three times too small in YFe₂, and in 29 crystals whose d ln m/d ln V was 1 or more, another meta-GGA found no magnetic order in half, and typically differed by a factor of two in the rest."}, "notes": ["Its molecules, chains or layers are only weakly bound to one another, so the modulus, and any slope per GPa, is rough.", "The values leave out spin–orbit coupling.", "The remaining notes are on the crystal's structure and ground state.", "A non-collinear magnetic order, of which none was calculated, may be lower.", "r²SCAN+rVV10 can give a metal moments that are too large, or that the real one lacks, and can choose the wrong order."], "caution": "The crystal's structure or ground state is in some doubt; see the notes after the results.", "values": {"log_moment_slope_with_log_volume": 0.37, "hydrostatic_bulk_modulus_GPa": 29.1}, "structure": {"cell": {"a": 6.998, "b": 3.51, "c": 9.862, "beta": 115.47}, "sites": [["Fe", "2e", 0.04, 0.25, 0.4051], ["Ta", "2e", 0.9627, 0.25, 0.812], ["Se", "2e", 0.2211, 0.25, 0.6794], ["Se", "2e", 0.3206, 0.25, 0.3326], ["Se", "2e", 0.7788, 0.25, 0.0001]], "relaxed_in": "r²SCAN+rVV10", "starting_structure": "a calculated one, made by putting other elements into a structure from the Materials Project or the Crystallography Open Database and relaxing it with the learned potential PET-OMat"}, "ground_state": {"method": "r²SCAN+rVV10", "program": "dft", "energy_above_hull_meV_per_atom": 11, "magnetic_order": "antiferromagnetic"}, "notes_on_the_results": {"notes": ["With 2% less and more volume (steps of 0.02 in ln V), and the shape and atoms relaxed, in the same magnetic order, the pressure changes by +0.65 and −0.52 GPa, which is a bulk modulus of 29.1 GPa. Each 1% of volume changes a by 0.60%, b by 0.17% and c by 0.14%, and the angles too.", "The integral of the spin density's size, which is 0.71 μB per atom, changes by −0.78% when squeezed and by +0.70% when stretched, so d ln m/d ln V is 0.37.", "The remaining notes are on the crystal's structure and ground state.", "The ground state's bands, in r²SCAN+rVV10, touch or overlap only slightly, and that functional can close a real gap."]}, "run_times": {"this_property": ["r²SCAN+rVV10 relaxation in a fixed cell, 9 runs (10 atoms, 400 k-points, spin-polarised): from 59 s (3 steps) to 3.1 min (5 steps) on 16 vCPUs, summing to 18 min."]}}